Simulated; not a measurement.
{"formula": "Dy2VO5", "space_group": "P2_1/c", "property": "effective masses", "method": {"name": "r²SCAN+U without spin–orbit coupling or phonons, as the bare bands' conductivity masses, averaged over each edge's carriers at 300 K", "program": "Our DFT code and BoltzTraP2 26.3.1"}, "notes": ["A carrier's mass is the harmonic mean over directions.", "The distance to the next band is the least at one k-point, among the states within 0.1 eV of the edge.", "Real 4f levels, which are left out, can lie within the gap, and then take the place of a band edge.", "The moments are held in their order, which a real crystal may have lost at 300 K. Another order, even of nearly the same energy, can halve or double a heavy mass.", "These masses can depend strongly on the U, and with the same U two codes differed by a quarter in one of our tests. Real carriers in such a crystal may hop as small polarons, which are left out.", "Coordinates of k are in the reciprocal axes of the conventional cell.", "The remaining notes are on the crystal's structure and ground state.", "Dy is calculated as trivalent, with its 4f electrons held in the core, so their moment and levels are left out. Its PAW file is pslibrary's, regenerated with an added f projector that was set by agreement with VASP.", "r²SCAN+U can choose the wrong magnetic order, or give one to a crystal that really has none.", "A U can give moments to a compound with one d electron that really has none, as it does the metal SrVO₃, and VO₂, whose ions really pair."], "caution": "Some of these results are doubtful; see the notes after them.", "structure": {"cell": {"a": 9.171, "b": 7.018, "c": 6.703, "beta": 95.24}, "sites": [["Dy", "4e", 0.0287, 0.1184, 0.2325], ["Dy", "4e", 0.3484, 0.1476, -0.0413], ["V", "4e", 0.3075, 0.6023, -0.0386], ["O", "4e", 0.1095, 0.6421, 0.9567], ["O", "4e", 0.1042, 0.1193, 0.9104], ["O", "4e", 0.2789, 0.0829, 0.2666], ["O", "4e", 0.3775, 0.0671, 0.6391], ["O", "4e", 0.3982, 0.6757, 0.4841]], "relaxed_in": "r²SCAN+U (U = 1 eV on V)", "starting_structure": "a calculated one from the Materials Project"}, "values": {"electron_mass_mₑ": 6.8, "electron_masses_by_direction_mₑ": {"along b": 2.8, "at 2° from [101]": 24, "at 20° from [10−1]": 29}, "electron_density_of_states_mass_mₑ": 6.9, "effective_density_of_conduction_states_at_300_K_per_cm3": 4.5e+20, "conduction_bottom_at": "zone-boundary point k = (0.5, 0, −0.5)", "distance_to_the_next_conduction_band_of_its_spin_eV": 0.01, "hole_mass_mₑ": 14, "hole_masses_by_direction_mₑ": {"at 2° from c": 9.0, "along b": 12, "at 2° from the normal to the bc plane": 38}, "hole_density_of_states_mass_mₑ": 11, "effective_density_of_valence_states_at_300_K_per_cm3": 9.2e+20, "valence_top_at": "zone-boundary point k = (0, 0, 0.5)", "distance_to_the_next_valence_band_of_its_spin_eV": 0.0}, "ground_state": {"method": "r²SCAN+U", "program": "our DFT code", "energy_above_hull_meV_per_atom": 41, "magnetic_order_without_4f_moments": "antiferromagnetic"}, "notes_on_the_results": {"notes": ["The valence band comes within 0.02 eV of its top at the zone-boundary point k = (0.5, 0, −0.5) too.", "The gap of these bands, 1.43 eV, is well under HSE06's, 3.03, but HSE06 can overstate the gaps of such compounds, so either may be the nearer."], "on_the_method": {"known_error": "We have no test on magnets or on bands as narrow as its electrons' and holes', whose masses depend strongly on the functional and the U, and whose real carriers often hop as small polarons."}}, "run_times": {"this_property": ["Our DFT code, r²SCAN+U single point with band energies, 5 runs (32 atoms, 96 k-points, spin-polarised): from 50 s (bands at 1 k-point) to 5.3 min (bands at 320 k-points) on 16 vCPUs (AMD EPYC), summing to 16 min.", "BoltzTraP2, band interpolation and Boltzmann transport (32 atoms, 8 bands, 245 irreducible k-points): 6 s on 4 vCPUs (Intel Xeon).", "Together these used 4.1 vCPU-hours."]}}